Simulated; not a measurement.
{"material": "A free film of polar orthorhombic (Pca2₁) HfO2 with (001) faces, 6 layers of cations thick, in a 1×2 cell, at its crystal's own lattice, with 2 × (OH⁻ added on the polarisation's positive face and H⁺ added on its negative one) in the cell, doped with 1 × (1 Si for Hf) in the cell", "series": ["A free film of HfO2, 6 layers of cations thick, with 4 in each, at its crystal's own lattice, doped with 1 × (1 Si for Hf) in the cell. What changes is the phase and its face.", "A free film of a compound in the phase polar orthorhombic (Pca2₁) with (001) faces, 6 layers of cations thick, in a 1×2 cell, at its crystal's own lattice, with 2 × (OH⁻ added on the polarisation's positive face and H⁺ added on its negative one) in the cell, doped with 1 × (1 Si for the host's cation) in the cell. What changes is the compound.", "A free film of polar orthorhombic (Pca2₁) HfO2 with (001) faces, 6 layers of cations thick, in a 1×2 cell, at its crystal's own lattice, with 2 × (OH⁻ added on the polarisation's positive face and H⁺ added on its negative one) in the cell, doped with 1 × (a dopant's neutral group) in the cell. What changes is the dopant."], "method": "Plane-wave PAW DFT in VASP 6.6.1, with static nuclei and a 600 eV cutoff, on a neutral periodic film of Hf23SiO50H4 with 14 Å of vacuum and a dipole correction. It was cut from the crystal's r²SCAN+rVV10 structure (indexed on a cell of 5.225, 5.015 and 5.038 Å at 90.0°, 90.0° and 90.0°), with a face of 5.015 × 10.449 Å at 90.0°. Energies are on a 2×1 k-mesh that is shifted off Γ. Levels are on a 2×1 one with Γ, which can miss a band's edge, and so are HSE06's energies, as differences from r²SCAN+rVV10's. One-shot HSE06 is HSE06's energy and levels on r²SCAN+rVV10's orbitals, without self-consistency. There is no vibrational energy, substrate or electrode. The cell has 24 cation sites, 4 in each layer, so the dopants aren't dilute. At each depth the learned potential PET-MAD, with an electrostatic term of ours, searched their sites and surroundings, from the undoped film's r²SCAN+rVV10 structure. The dopants stay in the named layers of cations, or for an anion beside them, and anything that only balances their charge may lie about a layer further. The middle is only 2 layers under a face's, so it isn't the bulk. It is both central layers, which dopants may share, so the sign of the vacuum's step there can depend on which the search took. The faces' water and hydroxyls start as in the undoped film. Their protons may move, and their O may be replaced or taken, but they weren't otherwise searched again. A vacancy is the undoped film's site that ends empty, so one at an adsorbed water's or hydroxyl's place means that this has filled the vacancy in the lattice. r²SCAN+rVV10 relaxed the lowest few, with every atom free and steps from PET-MAD, and the other functionals' values are single points on the lowest that keeps the phase, or failing that the lowest. For the solution energy the undoped film takes up 1 cation of α-cristobalite and gives off 1 cation of monoclinic HfO2. By our own mark, a doped film keeps its phase if the bonds of the half of its cations that lie furthest from the dopants are, as vectors, within 0.16 Å of the undoped film's on average.", "known_errors": ["r²SCAN+rVV10's segregation energies, against 4 estimated from annealed surfaces (Y in ZrO2 and Al2O3, Ca in MgO and Mg in Al2O3): 143% off on average (our mark is 50%), and 3 are too large in size; 4 of 4 have the right sign. This missed our marks. Their trends across dopants, and the solution energies, are unchecked.", "The crystals' ionisation energies in HSE06, one-shot or self-consistent, against 9 from photoemission on oxides and GaN: 7% off on average (our mark is 10%), and 3 are too large in size; the changes between them are 71% off (mark 50%), and 24 of 27 go the right way. This missed our marks.", "A search with twice the effort, from another seed, found a lower form, by over 0.05 eV a cell, in 3 of 35 of the dopants' depths that keep their phase. The largest gain was 1.05 eV a cell, or 70% of their mean solution energy.", "With hydrogen on the faces, the levels depend on which of several nearly tied arrangements is lowest. In 33 of our first 94 watered films with several forms, those within 0.1 eV of each other differed by over 0.5 eV in the vacuum's step, and by up to 1.9 eV, or 30% of an ionisation energy.", "In PBEsol, Quantum ESPRESSO's energies for each area differ from VASP's by 1.1% on average, in 82 of our bare films.", "On average over the 348 of our bare HfO2 films that had both, one-shot HSE06 differs from self-consistent HSE06 by 0.3% in the energy for each area, +0.05 eV (+0.6%) in the ionisation energy and +0.13 eV (+2.5%) in the gap.", "Another code, our DFT code, with its own PAW files, puts the polar, antipolar and tetragonal crystals' r²SCAN+rVV10 energies over the monoclinic's within 2.1 meV per cation of VASP's, and within 3.5%.", "A dopant's own empty level may be further off. One-shot gaps are wider than self-consistent ones by 10% in TiO2, 32% in CeO2, and within 5% of them in our other compounds that had both.", "A doped film often has several nearly tied forms, and which is lowest can change the vacuum's step by 1 eV, or as much as its whole size."], "thickness_at_the_crystal's_density_nm": 1.51, "the_polarisation's_positive_face": "bottom", "segregation_energy_eV_per_Si": {"about": "The film's energy with the dopants there, over that with them in its middle.", "in the top layer": {"r²SCAN+rVV10": -2.314, "r²SCAN": -2.265, "PBEsol": -2.202, "LDA": -2.355, "one-shot HSE06": -2.366, "methods_agree_on_the_sign": "yes"}, "in the bottom layer": {"r²SCAN+rVV10": -1.424, "r²SCAN": -1.305, "PBEsol": -1.336, "LDA": -1.443, "one-shot HSE06": -1.247, "methods_agree_on_the_sign": "yes"}}, "about_the_edges": "Against the vacuum beside each face. The film's own edges are its last filled and first empty levels, wherever in the film they lie.", "the_undoped_film's_own_edges_eV": {"r²SCAN+rVV10": {"top": {"ionisation_energy": 5.83, "electron_affinity": 1.64}, "bottom": {"ionisation_energy": 6.91, "electron_affinity": 2.72}, "gap": 4.19}, "one-shot HSE06": {"top": {"ionisation_energy": 6.58, "electron_affinity": 1.32}, "bottom": {"ionisation_energy": 7.66, "electron_affinity": 2.4}, "gap": 5.26}}, "about_the_sites": "Coordinations are Hoppe's effective ones, with their weighted bond lengths, and charges are Bader's.", "with_the_dopants": {"in the top layer": {"search": "PET-MAD relaxed 427 starts, of which 0 left the phase, and r²SCAN+rVV10 relaxed 4. Of PET-MAD's starts, 6 came from the forms that like dopants or hosts take. DFT was given 1 of its starts since a like film or a separate search had ended in that form. The others ended +0.12, +0.12 and +0.13 eV from this one.", "r²SCAN+rVV10_change_in_the_bonds_far_from_them_A": 0.01, "that_change_in_each_layer_from_the_top_A": [0.46, 0.22, 0.05, 0.02, 0.01, 0.0], "solution_energy_eV_per_Si": {"r²SCAN+rVV10": -0.894, "r²SCAN": -0.799, "PBEsol": -0.881, "LDA": -1.063, "one-shot HSE06": -0.772, "methods_agree_on_the_sign": "yes"}, "change_from_the_undoped_film_in_the_top's_vacuum_over_the_bottom's_eV": {"r²SCAN+rVV10": 0.96, "r²SCAN": 0.96, "PBEsol": 0.93, "LDA": 0.95}, "the_film's_own_edges_eV": {"r²SCAN+rVV10": {"top": {"ionisation_energy": 6.77, "electron_affinity": 2.27}, "bottom": {"ionisation_energy": 6.89, "electron_affinity": 2.4}, "gap": 4.5}, "one-shot HSE06": {"top": {"ionisation_energy": 7.52, "electron_affinity": 1.93}, "bottom": {"ionisation_energy": 7.65, "electron_affinity": 2.05}, "gap": 5.59}}, "r²SCAN+rVV10_sites": [{"what": "Si", "depth_under_the_top_layer_A": -0.4, "coordination": 4.0, "bond_A": 1.639, "bader_charge_e": 3.21}]}, "in the middle": {"search": "PET-MAD relaxed 182 starts, of which 0 left the phase, and r²SCAN+rVV10 relaxed 3. Of PET-MAD's starts, 8 came from the forms that like dopants or hosts take. The others ended +0.23 and +0.38 eV from this one.", "r²SCAN+rVV10_change_in_the_bonds_far_from_them_A": 0.07, "that_change_in_each_layer_from_the_top_A": [0.08, 0.14, 0.33, 0.24, 0.07, 0.05], "solution_energy_eV_per_Si": {"r²SCAN+rVV10": 1.42, "r²SCAN": 1.466, "PBEsol": 1.321, "LDA": 1.292, "one-shot HSE06": 1.594, "methods_agree_on_the_sign": "yes"}, "change_from_the_undoped_film_in_the_top's_vacuum_over_the_bottom's_eV": {"r²SCAN+rVV10": -1.03, "r²SCAN": -1.03, "PBEsol": -0.95, "LDA": -0.93}, "the_film's_own_edges_eV": {"r²SCAN+rVV10": {"top": {"ionisation_energy": 4.9, "electron_affinity": 1.74}, "bottom": {"ionisation_energy": 7.01, "electron_affinity": 3.85}, "gap": 3.16}, "one-shot HSE06": {"top": {"ionisation_energy": 5.65, "electron_affinity": 1.4}, "bottom": {"ionisation_energy": 7.76, "electron_affinity": 3.51}, "gap": 4.25}}, "r²SCAN+rVV10_sites": [{"what": "Si", "depth_under_the_top_layer_A": 4.89, "coordination": 4.0, "bond_A": 1.67, "bader_charge_e": 3.2}]}, "in the bottom layer": {"search": "PET-MAD relaxed 350 starts, of which 0 left the phase, and r²SCAN+rVV10 relaxed 3. Of PET-MAD's starts, 2 came from the forms that like dopants or hosts take. The others ended +0.00 and +0.53 eV from this one.", "r²SCAN+rVV10_change_in_the_bonds_far_from_them_A": 0.01, "that_change_in_each_layer_from_the_top_A": [0.0, 0.0, 0.01, 0.03, 0.09, 0.2], "solution_energy_eV_per_Si": {"r²SCAN+rVV10": -0.004, "r²SCAN": 0.161, "PBEsol": -0.016, "LDA": -0.151, "one-shot HSE06": 0.348, "methods_agree_on_the_sign": "no"}, "change_from_the_undoped_film_in_the_top's_vacuum_over_the_bottom's_eV": {"r²SCAN+rVV10": 0.24, "r²SCAN": 0.24, "PBEsol": 0.22, "LDA": 0.22}, "the_film's_own_edges_eV": {"r²SCAN+rVV10": {"top": {"ionisation_energy": 5.8, "electron_affinity": 1.64}, "bottom": {"ionisation_energy": 6.64, "electron_affinity": 2.48}, "gap": 4.16}, "one-shot HSE06": {"top": {"ionisation_energy": 6.6, "electron_affinity": 1.32}, "bottom": {"ionisation_energy": 7.44, "electron_affinity": 2.16}, "gap": 5.28}}, "r²SCAN+rVV10_sites": [{"what": "Si", "depth_under_the_top_layer_A": 11.96, "coordination": 4.5, "bond_A": 1.725, "bader_charge_e": 3.19}]}}, "r²SCAN+rVV10_structure_with_the_dopants_in_the_top_layer": {"cell_A": [[5.015, 0.0, 0.0], [0.0, 10.449, 0.0], [0.0, 0.0, 30.4]], "fractional_positions": {"H": "0.5011 0.1317 0.7699; 0.4663 0.8027 0.7435; 0.6910 0.4486 0.2427; 0.3048 0.1772 0.2301", "O": "0.8105 0.8769 0.7410; 0.3002 0.7548 0.7403; 0.4644 0.1187 0.7392; 0.5168 0.3961 0.7351; 0.9185 0.6832 0.6855; 0.9442 0.1775 0.6803; 0.0991 0.9240 0.6778; 0.0762 0.4244 0.6756; 0.4579 0.1210 0.6564; 0.4838 0.6013 0.6547; 0.5890 0.8812 0.6545; 0.5570 0.3593 0.6535; 0.9388 0.0559 0.5950; 0.9329 0.5607 0.5949; 0.0809 0.8066 0.5941; 0.0917 0.3066 0.5935; 0.4724 0.1218 0.5740; 0.5576 0.3734 0.5732; 0.4673 0.6253 0.5731; 0.5493 0.8711 0.5730; 0.0927 0.4309 0.5131; 0.9320 0.1786 0.5125; 0.0891 0.9287 0.5110; 0.9361 0.6784 0.5103; 0.5560 0.3620 0.4914; 0.4678 0.1102 0.4914; 0.4707 0.6132 0.4904; 0.5567 0.8617 0.4901; 0.0909 0.3056 0.4330; 0.9304 0.0543 0.4299; 0.9267 0.5536 0.4295; 0.1026 0.8021 0.4294; 0.5474 0.3742 0.4097; 0.4632 0.1212 0.4093; 0.4681 0.6235 0.4064; 0.5658 0.8727 0.4056; 0.9007 0.1944 0.3546; 0.0965 0.9304 0.3520; 0.0849 0.4357 0.3504; 0.9387 0.6813 0.3504; 0.4348 0.1206 0.3281; 0.5373 0.3627 0.3277; 0.5538 0.8685 0.3199; 0.4730 0.6150 0.3194; 0.8724 0.0505 0.2851; 0.0593 0.3001 0.2720; 0.1199 0.8158 0.2674; 0.9298 0.5648 0.2650; 0.5391 0.3894 0.2443; 0.4291 0.1164 0.2427", "Si": "0.0454 0.8038 0.7126", "Hf": "0.3076 0.2687 0.6965; 0.7318 0.0169 0.6955; 0.7244 0.5000 0.6937; 0.7292 0.7292 0.6172; 0.2852 0.9699 0.6158; 0.2781 0.4797 0.6134; 0.7507 0.2242 0.6133; 0.7429 0.5108 0.5324; 0.7439 0.0079 0.5323; 0.2824 0.2583 0.5323; 0.2782 0.7599 0.5316; 0.2746 0.4777 0.4511; 0.7405 0.2231 0.4502; 0.7506 0.7266 0.4489; 0.2791 0.9743 0.4488; 0.2646 0.2598 0.3706; 0.7249 0.5054 0.3677; 0.3023 0.7631 0.3658; 0.7409 0.0174 0.3646; 0.8076 0.7280 0.2917; 0.2369 0.9885 0.2881; 0.2386 0.4616 0.2870; 0.7041 0.2272 0.2853"}}, "run_times": ["a crystal's r²SCAN+rVV10 relaxation in VASP, with steps from PET-MAD, 2 runs (12 atoms): 430 to 447 s each on 8 vCPUs (AMD EPYC).", "a search of the faces with the learned potential PET-MAD, 4 runs (36 to 78 atoms): 380 to 760 s each on 16 vCPUs (AMD EPYC, Intel Xeon).", "a film's r²SCAN+rVV10 relaxation in VASP, with steps from PET-MAD, 14 runs (78 atoms): 627 to 2,410 s each on 16 vCPUs (AMD EPYC, Intel Xeon).", "a search of the dopants' sites with the learned potential PET-MAD, 10 runs (78 atoms): 164 to 455 s each on 32 vCPUs (AMD EPYC, Intel Xeon).", "a search of the dopants' sites with the learned potential PET-MAD, 8 runs (78 atoms): 33 to 149 s each on 8 vCPUs (AMD EPYC, Intel Xeon).", "a film's single points in VASP, in r²SCAN+rVV10, r²SCAN, PBEsol and the LDA, with Bader's charges by critic2, 4 runs (78 atoms): 1,344 to 2,386 s each on 16 vCPUs (AMD EPYC, Intel Xeon).", "a film's one-shot HSE06 single point in VASP, after one in r²SCAN+rVV10, 4 runs (78 atoms): 570 to 839 s each on 32 vCPUs (AMD EPYC).", "a crystal's single points in VASP, in r²SCAN+rVV10, r²SCAN, PBEsol and the LDA, with Bader's charges by critic2, 2 runs (12 to 24 atoms): 203 to 327 s each on 8 vCPUs (AMD EPYC).", "a crystal's one-shot HSE06 single point in VASP, after one in r²SCAN+rVV10, 3 runs (12 to 24 atoms): 104 to 200 s each on 8 vCPUs (AMD EPYC).", "a crystal's r²SCAN+rVV10 relaxation in VASP, with steps from PET-MAD (12 atoms): 473 s on 16 vCPUs (AMD EPYC).", "a crystal's single points in VASP, in r²SCAN+rVV10, r²SCAN, PBEsol and the LDA, with Bader's charges by critic2 (12 atoms): 176 s on 16 vCPUs (AMD EPYC)."]}